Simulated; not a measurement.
{"formula": "CaEuBr4", "space_group": "P2/m", "property": "magnetic ground state among collinear orders", "method": {"name": "r²SCAN+rVV10", "program": "dft", "known_error": "On compounds whose moments are Eu's in our tests, it told rightly whether a magnet has a net moment or is an antiferromagnet in 40 of 65, gave a net moment to 25 of the 51 antiferromagnets, and gave moments to all 6 that have no magnetic order. Its competing phases and elements may have used any of our builds. Put on one zero, their energies agreed within 0.13 meV per atom in nine of ten, but about one magnetic run in fifty ended in another state."}, "notes": ["The moments are spins alone, and a site's is that within a sphere whose radius is about 0.4 of its atom's shortest bond.", "r²SCAN can make the volume of a compound of divalent Eu 5% too small.", "r²SCAN puts europium's filled 4f states too high, so the real gap may be much wider than r²SCAN's."], "caution": "Some of these results are doubtful; see the notes after them.", "values": {"magnetic_order": "ferromagnetic", "kind_of_order_is_decided_in_this_method": false, "net_moment_μB_per_formula_unit": 7.0, "magnetisation_T": 0.4, "site_moments_μB": {"Eu": 6.89}, "list_of_orders": [{"order": "parallel spins", "energy_meV_per_magnetic_atom": 0}, {"order": "spins opposed in none of the Eu–Eu pairs at 4.32 Å, all at 6.23 Å and none at 7.52 Å", "energy_meV_per_magnetic_atom": 0.0}, {"order": "spins opposed in none of the Eu–Eu pairs at 4.32 Å, none at 6.23 Å and all at 7.52 Å", "energy_meV_per_magnetic_atom": 0.1}, {"order": "spins opposed in none of the Eu–Eu pairs at 4.32 Å, all at 6.23 Å and all at 7.52 Å", "energy_meV_per_magnetic_atom": 0.1}, {"order": "spins opposed in all of the Eu–Eu pairs at 4.32 Å, all at 6.23 Å and all at 7.52 Å", "energy_meV_per_magnetic_atom": 3.6}]}, "structure": {"cell": {"a": 6.229, "b": 4.323, "c": 7.524, "beta": 90.24}, "sites": [["Ca", "1a", 0, 0, 0], ["Eu", "1f", 0, 0.5, 0.5], ["Br", "2m", 0.2568, 0, 0.3227], ["Br", "2n", 0.249, 0.5, 0.8439]], "relaxed_in": "r²SCAN+rVV10", "starting_structure": "a calculated one from the Open Quantum Materials Database"}, "ground_state": {"method": "r²SCAN+rVV10", "program": "dft", "energy_above_hull_meV_per_atom": 37}, "notes_on_the_results": {"notes": ["By their coarse meshes of k-points, the list's energies can be several meV off.", "The magnetic order is undecided, since the lowest states are too close to rank with confidence. One of them has opposed spins and no net moment, and the values are for another.", "This is the lowest state found from nine collinear starts. The list's distances and energies, per Eu, are from rougher runs with fewer k-points, on the structure relaxed from parallel spins. With the full k-points, and relaxed only where that promised a gain, the best other state lies within 0.1 meV per Eu of it. The gap depends on the order: in r²SCAN+rVV10 and on the same k-points, another state, with opposed spins and no net moment, has a gap that is 0.09 eV wider. In the rougher runs, an opposed order at +1.9 meV per Eu has a gap in r²SCAN+rVV10 that is 0.15 eV wider than parallel spins'. The list leaves out further states, from +1.9 up."]}}